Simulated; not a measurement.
{"formula": "Sr5CaS6", "space_group": "C2/m", "property": "refractive index and optical absorption", "method": {"name": "r²SCAN+rVV10 by independent particles, moved to HSE06's gap, without excitons, local fields, phonons or spin–orbit coupling", "program": "dft", "known_error": "In our tests on 54 crystals with direct gaps over 1.2 eV, it missed the refractive index measured below the gap by 3% on average, while Abbe numbers were about a quarter too high, and absorption near the edge was often only half the measured."}, "notes": ["The onsets share the error of HSE06's gap. In our tests on 150 semiconductors to which it gave 1 to 4 eV, HSE06 missed the measured gap by 0.3 eV on average, and was up to about 1 eV too narrow in ionic ones.", "Coordinates of k are in the reciprocal axes of the conventional cell.", "The remaining notes are on the crystal's structure and ground state.", "The gap in r²SCAN+rVV10 is typically 20 to 30% too narrow, by our tests."], "structure": {"cell": {"a": 7.303, "b": 12.649, "c": 7.301, "beta": 109.48}, "sites": [["Sr", "2a", 0, 0, 0], ["Sr", "4g", 0, 0.3329, 0], ["Sr", "4h", 0, 0.1665, 0.5], ["Ca", "2d", 0, 0.5, 0.5], ["S", "4i", 0.2562, 0, 0.7451], ["S", "8j", 0.2448, 0.3371, 0.7457]], "relaxed_in": "r²SCAN+rVV10", "starting_structure": "a calculated one from the Alexandria database"}, "values": {"refractive_index_at_long_wavelengths": 2.08, "electronic_permittivity": 4.35, "refractive_index_at_589_nm": 2.16, "birefringence_at_long_wavelengths": 0.0, "birefringence_at_589_nm": 0.0, "abbe_number": 19, "onset_of_direct_absorption_at_1_per_μm_eV": 3.96, "onset_above_band_gap_eV": 0.53, "onset_of_direct_absorption_at_10_per_μm_eV": 4.11, "direct_absorption_at_589_nm_per_μm": 0, "efficiency_of_an_ideal_solar_cell_0.5_μm_thick_by_direct_absorption_percent": 0.0}, "ground_state": {"method": "r²SCAN+rVV10", "program": "dft", "energy_above_hull_meV_per_atom": 10, "magnetic_order": "none"}, "notes_on_the_results": {"notes": ["Every transition is moved up by 0.62 eV, which makes the least direct gap 3.91 eV, as in HSE06. The band gap in HSE06 is 3.43 eV, and without phonons nothing is absorbed between the two.", "The transition across r²SCAN+rVV10's least direct gap, at a point near k = (0, 0.87, 0), is forbidden or nearly so: its Kane energy 2|p|²/m is under 0.01 eV. The first transition at that point whose mean Kane energy is 1 eV or more lies 0.15 eV higher.", "Up to 11 eV, the mean ε₂, smoothed, has peaks of 6.5 at 7.3 eV and 6.6 at 8.2 eV."]}, "run_times": {"this_property": ["HSE06 single point with band energies (12 atoms, 36 k-points, bands at 3 k-points): 26 s on 16 vCPUs (AMD EPYC).", "r²SCAN+rVV10 single point with independent-particle optics, 2 runs (12 atoms, 4×4×4 k-mesh): 40 s (1 k-point for the optics, 56 empty bands) and 8.8 min (88 empty bands) on 4 vCPUs (AMD EPYC).", "Together these used 45 vCPU-minutes."]}}